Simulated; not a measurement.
{"formula": "BaSbAs", "space_group": "Amm2", "property": "Mössbauer parameters", "of": {"nucleus": "121Sb"}, "method": {"name": "r²SCAN+rVV10", "program": "dft", "known_error": "In our tests its isomer shifts missed 16 measured ones by 0.5 mm/s on average, and its quadrupole couplings missed 83 measured ones of various elements, three of them Sb's, by 10% in the median."}, "notes": ["The parameters are for atoms at rest. Velocities are for the γ ray of 37.13 keV. The coupling is eQVzz, for the ground level's tabulated quadrupole moment Q of −543 mb (Stone, IAEA, INDC(NDS)-0833, 2021). A site's number counts its element's sites in the structure's order.", "The isomer shift is against InSb, from the density at the nucleus by a straight line that is fitted to the measured shifts of 16 sites. In our tests that line put InSb itself at +0.47 mm/s, and not at zero. How well it ranks similar crystals hasn't been tested.", "Spin–orbit coupling is left out, which can move the gradients at and beside Sb. In our tests it moved some heavy elements' by next to nothing, and Bi's in Bi₂Se₃ by over half."], "caution": "The crystal's structure or ground state is in some doubt; see the notes after the results.", "values": {"sites": {"Sb1": {"isomer_shift_mm_per_s": -1.25, "quadrupole_coupling_mm_per_s": 16.7, "Vzz_1e21_V_per_m2": -38.1, "asymmetry": 0.38, "Vzz_axis": "along b"}, "Sb2": {"isomer_shift_mm_per_s": -1.5, "quadrupole_coupling_mm_per_s": 17.0, "Vzz_1e21_V_per_m2": -38.8, "asymmetry": 0.08, "Vzz_axis": "along b"}}, "mean_isomer_shift_mm_per_s": -1.38}, "structure": {"cell": {"a": 4.474, "b": 19.541, "c": 4.405}, "sites": [["Ba", "4d", 0, 0.1479, 0], ["Sb", "2a", 0, 0, 0.4964], ["Sb", "2b", 0.5, 0, 0.068], ["As", "4e", 0.5, 0.2178, 0.5013]], "relaxed_in": "r²SCAN+rVV10", "starting_structure": "a calculated one from the Alexandria database"}, "ground_state": {"method": "r²SCAN+rVV10", "program": "dft", "energy_above_hull_meV_per_atom": 9, "magnetic_order": "none"}, "notes_on_the_results": {"notes": ["By Löwdin's projections, Sb1's valence shell holds 1.66 s and 3.40 p electrons, of which the p orbital along the axis of Vzz holds 1.41 electrons, and the two across it 1.00 each on average; Sb2's valence shell holds 1.68 s and 3.37 p electrons, of which the p orbital along the axis of Vzz holds 1.40 electrons, and the two across it 0.98 each on average. These counts move charge from anions to cations, so they compare only between sites with like neighbours, and to about 0.03 electron. In our tests such counts followed large changes of a gradient, but not always those of about 10%. In a few test crystals an s electron was worth about −19 mm/s of shift, and a p electron +1.", "The remaining notes are on the crystal's structure and ground state.", "The crystal lies 9 meV per atom above another structure of this formula, one from Alexandria in space group P2_1/m."]}, "run_times": {"this_property": ["r²SCAN+rVV10 single point with electric field gradients, 2 runs (6 atoms): 18 s (1,050 k-points) and 31 s (2,400 k-points) on 16 vCPUs (AMD EPYC).", "r²SCAN+rVV10 single point (6 atoms, 560 k-points): 46 s on 4 vCPUs (AMD EPYC).", "Together these used 16 vCPU-minutes."]}}